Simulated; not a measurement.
{"formula": "Ba3Cu2Ge4", "space_group": "C2/m", "property": "orbital make-up of the electronic states", "method": {"name": "r²SCAN, with Löwdin's projections of the states", "program": "our DFT code", "known_error": "In our tests on 61 crystals, our DFT code and VASP agreed within 0.05 eV on a centre and 1 point on a share nine times in ten, but another choice of orbitals often changes a share by 10 to 60% of itself, and typically moves a centre by 0.1 eV, or by 0.3 for an early metal's d and 0.7 for a metal's p."}, "notes": ["Our DFT code projects the states on free atoms' orbitals, made orthogonal by Löwdin's method, and our own script averages over energy, so counts and shares are approximate.", "A shell's centre is the mean energy of the middle 80% of its filled states, over all its element's atoms, and its marks are the means around their 10% and 90% points. Its count includes its share of the bonds, so a formally empty shell has one too.", "Energies are from the Fermi level, and states are counted down to −12 eV, or −17 for Ba 5p, Ge 4s and Ge 4p. A shell may have gaps between its marks, so its centre is a mean and needn't be a level. Weight in a distant band can pull a mark far out, and the centre too.", "Densities of states are of both spins, and are converged to about 5%, except beside narrow peaks and in dips. Those at the Fermi level are averaged over about 0.1 eV, so beside a steep edge they take in its tail.", "The rest of the states lies in shells that aren't named, such as most elements' outer s, or in no orbital, as between the atoms. Most metals' empty p shells aren't projected on, so their neighbours' counts and shares take in part of that weight.", "The empty d shell of Ba is projected on for the shares, and not for the counts.", "The d shell of Ba is wide enough to take in part of the neighbours' states, so its weight at the Fermi level can be too high.", "These states are calculated without spin–orbit coupling, which would split Ba 5p."], "structure": {"cell": {"a": 12.491, "b": 4.272, "c": 8.974, "beta": 93}, "sites": [["Ba", "2a", 0, 0, 0], ["Ba", "4i", 0.3352, 0, 0.3358], ["Cu", "4i", 0.3914, 0, 0.7183], ["Ge", "4i", 0.0555, 0, 0.3861], ["Ge", "4i", 0.2818, 0, 0.9343]], "relaxed_in": "r²SCAN", "starting_structure": "a calculated one from the Alexandria database"}, "values": {"filled_shells": {"Ba 5p": {"electrons_per_atom": 6.0, "centre_eV": -13.57, "lower_mark_eV": -13.9, "upper_mark_eV": -13.0}, "Cu 3d": {"electrons_per_atom": 9.8, "centre_eV": -2.9, "lower_mark_eV": -3.4, "upper_mark_eV": -2.2}, "Ge 4s": {"electrons_per_atom": 1.6, "centre_eV": -8.18, "lower_mark_eV": -10.0, "upper_mark_eV": -4.2}, "Ge 4p": {"electrons_per_atom": 3.5, "centre_eV": -2.08, "lower_mark_eV": -6.1, "upper_mark_eV": -0.4}}, "states_at_the_fermi_level_per_eV_per_atom": 0.65, "mean_states_per_eV_per_atom_in_ranges_from_the_fermi_level": {"−1.5 to 0 eV": 0.62, "−0.3 to 0 eV": 0.56, "0 to 0.3 eV": 0.46, "0 to 1.5 eV": 0.4}, "shares_at_the_fermi_level_percent": {"Ge 4p": 49, "Ba 5d": 36, "Cu 3d": 7, "Ge 4s": 1, "the rest": 7}, "states_at_the_fermi_level_per_eV_per_atom_of_its_element": {"Ba 5d": 0.69, "Cu 3d": 0.2, "Ge 4s": 0.02, "Ge 4p": 0.72}}, "ground_state": {"method": "r²SCAN", "program": "our DFT code", "energy_above_hull_meV_per_atom": 29, "magnetic_order": "none"}, "notes_on_the_results": {"notes": ["Within 1.5 eV of the Fermi level the density of states, per eV and atom and averaged over about 0.1 eV, is highest (0.73) at −1.30 eV. Within 1.5 eV of the Fermi level it is lowest (0.24) at +0.35 eV."]}, "run_times": {"this_property": ["Our DFT code, r²SCAN single point with density of states, 2 runs (9 atoms, 324 k-points, 2,048-point k-mesh for the density of states): 59 to 66 s each on 16 vCPUs (AMD EPYC).", "Of these, the runs added for the analysis of the shells (methods run: r²SCAN) used 16 vCPU-minutes.", "Of these, the runs added for the analysis of the Fermi level (methods run: r²SCAN) used 18 vCPU-minutes.", "A calculation may also rest on runs that weren't added for it."]}}